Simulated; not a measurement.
{"fragment": "Ni(EtCp)2", "formula": "NiC14H18", "covered_by": "C2H5*, 8 in the cell, or 4.9 a nm²", "abbreviations": {"EtCp": "ethylcyclopentadienyl, C7H9"}, "face": "NiAl(110)", "about": "Part of a network of reactions for the thermal atomic layer deposition of NiAl on itself. The slab was cut from the crystal at rev-vdW-DF2's lattice (a = 2.881 Å), and is 6.2 Å thick, with its lowest 50% of atoms held and Al and Ni outermost. In rev-vdW-DF2 it had the lowest surface energy of 8 endings of 5 low-index faces that aren't polar, each in its smallest cell, at chemical potentials midway between those of the film's equilibria with its two neighbouring solids. In rev-vdW-DF2's tests of this slab with Cl, CO and an adatom, a finer k-mesh than the energies' moved an energy of adsorption by up to 0.02 eV (1.2%), a wider cell (where the site was the same) by 0.01 eV (1.1%), and more held layers by 0.04 eV (2.9%), where the percentages are of those energies' mean size.", "method": "Plane-wave PAW DFT in our DFT code. rev-vdW-DF2 made the structures and vibrations, from starts that learned potentials proposed, and r²SCAN+rVV10, optB88-vdW and RPBE are single points on those structures. optB88-vdW is close kin to rev-vdW-DF2, so their agreement shows little. RPBE has no dispersion, so it binds large fragments too weakly, to the slab and to each other. A star marks what is adsorbed. Energies are electronic, with no zero-point energy unless they say so. PET-MAD ran with D3 dispersion. The slab is Al56Ni56, with its lowest 56 atoms held, in a cell of 1.64 nm² by 27.5 Å, with a dipole correction. Its k-mesh is 2×2 shifted for structures and 3×3 for energies, which are extrapolated from a Gaussian smearing of 0.2 eV. Each energy had a search for lower electronic states. rev-vdW-DF2's also tested for a magnet, and the other methods have spin only where it found one. In a bond or a structure the slab's atoms are marked (s) and the layer's (l), and z is from the slab's highest atom under the layer alone. Atoms count as bonded within 1.22 times the sum of their covalent radii plus 0.1 Å, and hollows of different stacking aren't told apart. Wavenumbers are with the slab held still, so by the reduced mass the stretch of a bond to one of its atoms is too low, by up to about half where that atom is much the lighter. The layer is held still too, so the stretch of a heavy atom's bond to one of its light atoms can be several times too low. The layer's copies are spectators, and whatever the equation names is added to them. Every structure has that same count, which stay whole on the slab but are arranged anew, and its energy is taken against the layer alone, as its own search arranged it, which needn't be the lowest way. What is added can squeeze the spectators into the rest of a small cell, which can cost more than on a wide face at this coverage. Only a metal atom that is added, bare or in a complex, may bond to spectators, and not if one of its ligands is their like. Any other bond to one counts as another species, and so as another step. Whether such a layer would form, or last at a process's temperature, isn't tested here.", "the_layer_alone_in_rev-vdW-DF2": {"copies_by_their_bonds": {"C to 1 Al": 5, "C to 1 Al and 1 Ni": 2, "C to 1 Ni": 1}}, "known_errors": ["Against 9 binding energies of H, O and small molecules on Ru, Rh and Ir, derived from measurements, the mean absolute error was 0.33 eV (29% of the mean size) in rev-vdW-DF2, 0.49 (43%) in r²SCAN+rVV10, 0.33 (29%) in optB88-vdW and 0.29 (25%) in RPBE. In rev-vdW-DF2, all of them were too strong. RPBE's error is mostly that of NH₃ and two alkanes, which it binds too weakly or not at all. In rev-vdW-DF2, 7 differences between them of over 0.2 eV (0.61 on average) were 25% off, and 100% had the right sign. So rev-vdW-DF2 missed our pass mark (0.2 eV and 25%, with differences under 50% off and 85% right in sign). Trends between faces are barely tested. No measured case had a halogen, a precursor or a large ligand, or was on Mo or a compound.", "In all 26 whole reactions that were checked against tabulated enthalpies (of metal halides, carbonyls and RuO₄), all four methods put the way from the gaseous precursor to the film too far uphill, by a mean 1.6 to 1.9 eV a molecule (47% to 57% of the mean size). Their spread doesn't show this error, and how it's shared among the steps is unknown.", "That check is of clean faces. Among spectators only two values were checked, water's binding among O on Ru and CO's barrier to burning among O on Rh (with 0.44 of a layer, against the measured 0.5), and the mean absolute error was 0.18 eV (20% of the mean size) in rev-vdW-DF2, 0.33 (37%) in r²SCAN+rVV10, 0.18 (21%) in optB88-vdW and 0.27 (30%) in RPBE. These are too few for a pass.", "A lower arrangement may exist. A fragment that is no step's reactant has seldom had such a start.", "Of 161 random states and tops on covered faces, a search twice as long from another seed found one lower by over 0.1 eV for 29 (18%), by 1.12 eV at most, and only a higher one for 25. It found one for 1 of the 2 that had none.", "In 14 random cases with no spin in the narrower cells, VASP's r²SCAN+rVV10 gave the saddles' heights over their two ends within 0.008 eV of this program's on average (1.0% of their mean size), and 0.04 eV at worst."], "search": "The learned potential PET-MAD relaxed 56 starts, and then 32 changes to the lowest. The starts brought the free molecule down onto the layer or into a hole in it, or took its poses from the clean face, so a lower form may lie behind a barrier. Another learned potential relaxed the lowest again. DFT relaxed 4 of the proposed structures.", "reaction": "Ni(EtCp)2(g) → Ni(EtCp)2*", "its_energy_eV": {"covered": {"rev-vdW-DF2": -0.83, "r²SCAN+rVV10": -0.79, "optB88-vdW": -1.19, "RPBE": 0.64, "range": "1.83 eV, 212% of their mean size (0.40 eV without RPBE)", "signs": "differ, but only by RPBE's"}, "clean": {"rev-vdW-DF2": -1.04, "r²SCAN+rVV10": -1.03, "optB88-vdW": -1.14, "RPBE": 0.18}}, "rise_from_the_clean_face_eV": {"rev-vdW-DF2": 0.21, "r²SCAN+rVV10": 0.23, "optB88-vdW": -0.05, "RPBE": 0.47, "range": "0.52 eV, 217% of their mean size (0.28 eV without RPBE)", "signs": "differ"}, "in_rev-vdW-DF2": {"bonded": "it lies clear of the slab", "bonded_on_the_clean_face": "no bond to the slab", "bonds_to_the_slab_Å": "none, and the nearest contact is 3.27 Å", "own_bonds_Å": {"C2–C6": 1.53, "Ni1–C9": 2.16, "C6–C9": 1.5, "Ni1–C10": 2.16, "C9–C10": 1.43, "Ni1–C12": 2.16, "C10–C12": 1.43, "Ni1–C14": 2.15, "C12–C14": 1.43, "Ni1–C16": 2.15, "C9–C16": 1.44, "C14–C16": 1.43, "C18–C22": 1.53, "Ni1–C25": 2.17, "C22–C25": 1.5, "Ni1–C26": 2.15, "C25–C26": 1.43, "Ni1–C28": 2.15, "C26–C28": 1.43, "Ni1–C30": 2.15, "C28–C30": 1.43, "Ni1–C32": 2.16, "C25–C32": 1.43, "C30–C32": 1.43}, "bader_charge_e": 0.18, "bader_charges_e": {"Ni1": 0.7, "C2": 0.04, "C6": 0.07, "C9": -0.09, "C10": -0.12, "C12": -0.11, "C14": -0.11, "C16": -0.12, "C18": 0.03, "C22": 0.07, "C25": -0.08, "C26": -0.12, "C28": -0.11, "C30": -0.12, "C32": -0.12}, "work_function_eV": {"the_layer_alone": 4.01, "with_it": 3.62}, "moment_of_the_cell_μB": 1.75, "wavenumbers_cm-1": "37 39 48 53 55 60 68 75 84 105 132 145 181 201 214 228 236 245 251 265 316 324 377 416 417 514 535 575 585 614 621 753 759 761 769 772 777 796 818 825 827 859 860 878 891 971 971 1010 1015 1021 1033 1037 1038 1044 1046 1060 1063 1185 1190 1215 1220 1248 1251 1274 1291 1318 1326 1344 1350 1361 1363 1389 1394 1422 1424 1445 1448 1454 1456 1462 1463 2904 2923 2941 2946 2947 2963 2999 3010 3013 3014 3123 3128 3130 3131 3139 3142 3150 3155", "to_the_nearest_spectators_Å": ["H31–H(l) 2.11", "H23–H(l) 2.23", "H33–H(l) 2.29"], "structure_Å": "Ni1 0.00 0.00 5.43; C2 -3.47 1.35 6.39; H3 -3.40 0.37 5.91; H4 -3.50 1.20 7.48; H5 -4.43 1.80 6.10; C6 -2.31 2.25 5.98; H7 -2.43 3.25 6.45; H8 -2.35 2.44 4.89; C9 -0.95 1.72 6.33; C10 -0.63 0.76 7.35; H11 -1.35 0.26 7.99; C12 0.78 0.56 7.36; H13 1.32 -0.12 8.01; C14 1.35 1.40 6.35; H15 2.40 1.46 6.09; C16 0.29 2.11 5.71; H17 0.39 2.80 4.88; C18 2.91 -2.75 5.53; H19 2.63 -2.32 6.51; H20 4.00 -2.91 5.54; H21 2.43 -3.73 5.44; C22 2.52 -1.82 4.39; H23 2.84 -2.27 3.43; H24 3.08 -0.87 4.46; C25 1.05 -1.52 4.30; C26 -0.01 -2.12 5.06; H27 0.11 -2.86 5.84; C28 -1.25 -1.55 4.63; H29 -2.23 -1.80 5.02; C30 -0.96 -0.60 3.60; H31 -1.68 0.02 3.08; C32 0.45 -0.58 3.40; H33 0.97 0.06 2.70; H(l) -3.14 1.36 2.35; H(l) 1.88 -3.97 2.36; H(l) 3.19 0.50 2.32"}, "run_times": ["a search for a fragment's layers with the learned potential PET-MAD (238 atoms): 16,288 s on 16 vCPUs (Intel Xeon).", "anneals by molecular dynamics, and relaxations with a learned potential, and not DFT (168 atoms): 111 s on one shared H100.", "relaxations with a learned potential, and not DFT, 2 runs (168 to 201 atoms): 2 to 3 s each on one shared H100.", "rev-vdW-DF2 relaxation of a slab in our DFT code, 8 runs (168 to 201 atoms): 403 to 3,648 s each on 16 vCPUs (AMD EPYC, Intel Xeon).", "rev-vdW-DF2 single point on a slab in our DFT code, with a search for lower electronic states, 3 runs (168 atoms): 129 to 836 s each on 16 vCPUs (AMD EPYC, Intel Xeon).", "a search for a fragment's poses with the learned potential PET-MAD (145 atoms): 639 s on 16 vCPUs (AMD EPYC).", "a search for a fragment's poses among spectators with the learned potential PET-MAD (201 atoms): 1,366 s on 16 vCPUs (Intel Xeon).", "r²SCAN+rVV10 single point on a slab in our DFT code, with a search for lower electronic states (168 atoms): 371 s on 16 vCPUs (AMD EPYC).", "optB88-vdW single point on a slab in our DFT code, with a search for lower electronic states (168 atoms): 185 s on 16 vCPUs (Intel Xeon).", "RPBE single point on a slab in our DFT code, with a search for lower electronic states (168 atoms): 142 s on 16 vCPUs (Intel Xeon).", "rev-vdW-DF2 single point on a slab in our DFT code, with a search for lower electronic states (201 atoms): 270 s on 32 vCPUs (AMD EPYC).", "rev-vdW-DF2 force constants of an adsorbate by finite differences in our DFT code, 6 runs (201 atoms): 1,792 to 4,031 s each on 16 vCPUs (AMD EPYC, Intel Xeon).", "r²SCAN+rVV10 single point on a slab in our DFT code, with a search for lower electronic states (201 atoms): 363 s on 32 vCPUs (AMD EPYC).", "optB88-vdW single point on a slab in our DFT code, with a search for lower electronic states (201 atoms): 254 s on 32 vCPUs (AMD EPYC).", "RPBE single point on a slab in our DFT code, with a search for lower electronic states (201 atoms): 212 s on 32 vCPUs (AMD EPYC)."]}